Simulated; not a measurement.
{"conductor": "Au (fcc)", "boundary": "Σ35 (513)[11-2] symmetric tilt boundary", "disorientation_deg": 34.0, "series": ["The resistance of grain boundaries in Au (fcc): symmetric tilt about [11-2]", "The resistance of the Σ35 (513)[11-2] symmetric tilt boundary in cubic conductors"], "method": "Landauer transmission at zero bias between two semi-infinite perfect crystals, from plane-wave PAW DFT in our DFT code, in r²SCAN, PBEsol, LAK (the meta-GGA of Lebeda, Aschebrock and Kümmel) and PBEsol+SOC (with spin–orbit coupling), all on one structure. The junction's potential comes from a slab of 72 atoms, with about 15 Å or more of each crystal, k-points that span 38 Å or more, a Gaussian smearing of 0.1 eV and no search for lower electronic states. Each crystal's potential comes from a bulk run of its own. The plane waves fade out smoothly around 420 eV in r²SCAN, 330 eV in PBEsol, 570 eV in LAK and 330 eV in PBEsol+SOC. The conductance per area, G, is averaged over the electrons' energies at 300 K, with the atoms at rest, and is summed over 2,273 inequivalent k-points in r²SCAN, which the program refined. With G₁ and G₂ the perfect crystals' ballistic conductances, the specific resistance is 1/G − (1/G₁ + 1/G₂)/2, a formula that takes the arriving electrons' directions to be randomised. 1 fΩ m² is 10⁻¹⁵ Ω m². In r²SCAN, PBEsol, LAK and PBEsol+SOC we left out the program's second self-consistent run, at 300 K and on refined k-points.", "structure_found_by": "The clean boundary is flat, ordered and at 0 K. 2,878 trials on interatomic potentials, ranked by the learned potential PET-MAD, proposed its forms. r²SCAN relaxed the best in a periodic bicrystal, whose boundaries are about 14 Å apart, and this is the lowest that ended soundly, or the simplest that ties with it. It was then set between two perfect crystals at r²SCAN's lattice, which were held at the offset of that bicrystal's grains, and r²SCAN relaxed the 20 Å between them again, in a slab with about 7 Å or more of each.", "tests": "On 15 ordered grain boundaries in 11 conductors, 25 Å of each crystal in the slab changed the resistance by at most 0.5%. Relaxing a region about 10 Å thicker around each of those boundaries changed its resistance by at most 2%. As a second code, SIESTA with TBtrans repeated 200 of our smaller ordered boundaries in PBEsol, on the same structures and by the same formula. Of those, 95 had a guest, and 183 were drawn at random. It gave no result on 2 more. Our DFT code's whole resistance differed from SIESTA's by a median 1.3%, and by at most 20%.", "lab_check": "This method missed its lab check. As a share of what measured polycrystals show for each boundary crossed, which is itself uncertain by up to twofold, the median resistance of clean coincidence boundaries was about 90% in Al, 20% in Cu and 20% in Ni. Against less certain measurements it was about 50% in Au and 80% in Mo. Aluminium's coherent twin resisted 9 times as much as in its one measurement, in each of two programs. Earlier studies by this method missed too, as real boundaries in bulk metals resisted more than the calculated ones.", "results": {"r²SCAN": {"specific_resistance_fOhm_m2": 0.193, "conductance_per_fOhm_m2": 0.7591, "perfect_crystal's_ballistic_conductance_per_fOhm_m2": 0.889, "percent_of_channels_reflected": 14.6, "program's_estimate_of_the_k_sum's_error_in_the_conductance_percent": 0.3}, "PBEsol": {"specific_resistance_fOhm_m2": 0.198, "conductance_per_fOhm_m2": 0.7553, "perfect_crystal's_ballistic_conductance_per_fOhm_m2": 0.888, "percent_of_channels_reflected": 15.0, "program's_estimate_of_the_k_sum's_error_in_the_conductance_percent": 0.3}, "LAK": {"specific_resistance_fOhm_m2": 0.189, "conductance_per_fOhm_m2": 0.7622, "perfect_crystal's_ballistic_conductance_per_fOhm_m2": 0.89, "percent_of_channels_reflected": 14.4, "program's_estimate_of_the_k_sum's_error_in_the_conductance_percent": 0.3}, "PBEsol+SOC": {"specific_resistance_fOhm_m2": 0.218, "conductance_per_fOhm_m2": 0.7432, "perfect_crystal's_ballistic_conductance_per_fOhm_m2": 0.887, "percent_of_channels_reflected": 16.2, "program's_estimate_of_the_k_sum's_error_in_the_conductance_percent": 0.3}}, "range_across_methods_as_percent_of_their_mean": 14.7, "resistivity_that_one_such_boundary_across_a_line_every_10_nm_would_add_uOhm_cm": {"r²SCAN": 1.93, "PBEsol": 1.98, "LAK": 1.89, "PBEsol+SOC": 2.18}, "copper_calculated_likewise": {"boundary": "Σ35 (513)[11-2] symmetric tilt boundary", "specific_resistance_fOhm_m2": {"r²SCAN": 0.105, "PBEsol": 0.104, "LAK": 0.108}, "this_boundary's_over_that": {"r²SCAN": 1.8, "PBEsol": 1.9, "LAK": 1.8}}, "the_boundary": {"about": "In r²SCAN, for the clean boundary in the periodic bicrystal. A bond joins atoms within 3.52 Å. An atom is disturbed if its neighbours lie, as a root mean square, over a tenth of the shortest bond from their places in either grain.", "lattice_constants_A": [4.124, 4.124, 4.124], "energy_J_m2": 0.399, "excess_volume_A3_per_A2": 0.33, "repeat's_area_A2": 25.2, "the_boundary's_plane_is": "no mirror or glide plane", "disturbed_atoms_per_nm2": 31.8, "net_bonds_missing_per_nm2": 19.9, "shortest_distances_A": {"bicrystal": {"Au–Au": 2.72}, "bulk": {"Au–Au": 2.92}}}, "its_electrons": {"method": "r²SCAN", "percent_reflected_at_0.15_eV_below_the_Fermi_level_at_it_and_0.15_eV_above": [14, 15, 15], "least_and_most_Bader_charge_e": {"between_the_crystals": {"Au": [-0.03, 0.02]}, "in_the_lower_crystal": {"Au": 0.0}}}, "structure": {"repeat_in_the_plane_A": [[5.0514, 0.0, 0.0], [-0.8419, 4.9808, 0.0]], "lower_crystal": {"fills_the_heights_below_A": 4.221, "vectors_A": [[0.8419, -4.9808, 0.0], [5.0514, 0.0, 0.0], [2.5257, -1.2808, 0.6972]], "atoms_A": [["Au", 2.728, 4.515, 7.359]]}, "atoms_between_A": [["Au", 3.567, 4.656, 4.564], ["Au", 1.04, 3.377, 5.267], ["Au", 3.564, 2.096, 5.956], ["Au", 1.034, 0.814, 6.662], ["Au", 2.722, 4.519, 7.346], ["Au", 0.188, 3.232, 8.057], ["Au", 2.72, 1.96, 8.733], ["Au", 0.188, 0.666, 9.462], ["Au", 1.893, 4.381, 10.112], ["Au", 4.376, 3.091, 10.867], ["Au", 1.907, 1.805, 11.491], ["Au", 4.368, 0.593, 12.342], ["Au", 1.077, 4.188, 12.807], ["Au", 3.686, 3.107, 13.9], ["Au", 1.198, 1.579, 14.181], ["Au", 1.389, 4.012, 15.503], ["Au", 4.751, 0.162, 16.028], ["Au", 2.324, 1.551, 16.743], ["Au", -0.243, 2.703, 17.441], ["Au", 2.311, 4.042, 18.177], ["Au", 0.63, 0.311, 18.83], ["Au", 3.15, 1.602, 19.544], ["Au", 0.63, 2.882, 20.242], ["Au", 3.159, 4.162, 20.941], ["Au", 1.471, 0.464, 21.625], ["Au", 4.001, 1.745, 22.329], ["Au", 1.477, 3.027, 23.028], ["Au", 4.005, 4.307, 23.723]], "upper_crystal": {"fills_the_heights_above_A": 24.067, "vectors_A": [[-0.8419, 4.9808, 0.0], [-5.0514, 0.0, 0.0], [-2.5257, 1.2808, 0.6972]], "atoms_A": [["Au", 1.482, 0.466, 21.627]]}}, "run_times": ["r²SCAN relaxation between two leads, in our DFT code (48 atoms): 94 s on 16 vCPUs (AMD EPYC).", "r²SCAN transmission in our DFT code (72 atoms): 5,526 s on 16 vCPUs (AMD EPYC).", "PBEsol transmission in our DFT code (72 atoms): 3,886 s on 16 vCPUs (Intel Xeon).", "LAK transmission in our DFT code (72 atoms): 3,181 s on 16 vCPUs (AMD EPYC).", "PBEsol+SOC transmission in our DFT code (72 atoms): 12,485 s on 32 vCPUs (AMD EPYC 9755)."]}